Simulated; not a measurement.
{"formula": "Ti2O", "space_group": "Cmcm", "property": "band gap", "method": {"name": "HSE06, without phonons or spin–orbit coupling", "program": "dft", "known_error": "In our tests HSE06 closed several narrow gaps, of up to 0.3 eV, and an optical one of 0.75 eV. A zero can also be false where the real crystal has a lower symmetry."}, "notes": ["The calculation keeps the crystal's symmetry, so it could miss a gap that needs orbitals or charges to order, or atoms to pair."], "caution": "The crystal's structure or ground state is in some doubt; see the notes after the results.", "values": {"band_gap_eV": 0.0}, "structure": {"cell": {"a": 2.878, "b": 11.241, "c": 4.443}, "sites": [["Ti", "4c", 0, 0.0551, 0.25], ["Ti", "4c", 0, 0.3274, 0.25], ["O", "4c", 0, 0.6881, 0.25]], "relaxed_in": "r²SCAN", "starting_structure": "a calculated one from the Open Quantum Materials Database"}, "ground_state": {"method": "r²SCAN", "program": "dft", "energy_above_hull_meV_per_atom": 49, "band_gap_eV": 0.0, "magnetic_order": "none"}, "notes_on_the_results": {"notes": ["The remaining notes are on the crystal's structure and ground state.", "The crystal lies 49 meV per atom above another structure of this formula, one built by analogy with a form of Ti₆O₂N, in space group Pnnm.", "Another structure of this formula, one from the Materials Project in space group P-3m1, lies 42 meV per atom below the crystal."]}, "run_times": {"this_property": ["HSE06 single point with band energies (6 atoms, 300 k-points, bands at 10 k-points): 2.2 min on 16 vCPUs (AMD EPYC).", "HSE06 single point (6 atoms, 300 k-points): 37 s on 16 vCPUs (AMD EPYC).", "Together these used 46 vCPU-minutes."]}}